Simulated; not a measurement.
{"formula": "Ba4IrO6", "space_group": "R-3c", "property": "infrared spectrum", "method": {"name": "r²SCAN, from the harmonic vibrations at Γ and the Born charges, with those charges from Berry phases, and with the electronic permittivity in HSE06", "program": "dft", "known_error": "In our tests of r²SCAN on 200 measured infrared and Raman lines of 41 crystals, half of the frequencies were within 1.6% and nine in ten within 7%, soft ones worst, but no intensity was compared with a measurement; none of those tests was on a magnet."}, "notes": ["In our tests HSE06's electronic permittivity was 5% below the measured one in MnO, and 7 to 25% below PBEsol+U's in four oxides.", "By symmetry, the optical modes are 4A1g + 10Eg, seen in Raman spectra alone; 6A2u + 11Eu, seen in infrared spectra alone; and 5A1u + 6A2g, seen in neither.", "Only a few kinds of bond are examined in naming a mode's motion, so it may also stretch others.", "The magnetic order has less symmetry than the atoms, and the modes are averaged over its domains, so any splitting that it causes is left out.", "The lines are at their harmonic, transverse frequencies. Stability away from Γ wasn't calculated. Intensities are areas, averaged over directions and for a mole of the formula as it's written. A relative one has the largest as 100, and is null where symmetry forbids the line. Brackets give the direction of the field that is absorbed. Only the main shares of the kinetic energy are given.", "The values leave out spin–orbit coupling.", "The remaining notes are on the crystal's structure and ground state.", "The magnetic orders were compared without spin–orbit coupling, which is strong on Ir, and can change which is lowest.", "r²SCAN can choose the wrong magnetic order, or give one to a crystal that really has none."], "caution": "The crystal's structure or ground state is in some doubt; see the notes after the results.", "structure": {"cell": {"a": 10.257, "c": 12.625}, "sites": [["Ba", "6a", 0, 0, 0.25], ["Ba", "18e", 0.3674, 0, 0.25], ["Ir", "6b", 0, 0, 0], ["O", "36f", 0.0219, 0.1764, 0.4065]], "relaxed_in": "r²SCAN", "starting_structure": "a calculated one from the Materials Project"}, "values": {"infrared_active_lines": 17, "strongest_line_cm-1": 402, "its_intensity_km_per_mol": 2576, "total_intensity_km_per_mol": 7535, "highest_polar_longitudinal_frequency_cm-1": 534, "lines": [{"frequency_cm-1": 56, "symmetry": "Eg", "relative_intensity": null, "raman_active": true, "kinetic_energy": "Ba 92%"}, {"frequency_cm-1": 78, "symmetry": "Eu (⊥ c)", "relative_intensity": 2, "raman_active": false, "kinetic_energy": "Ba 90%"}, {"frequency_cm-1": 81, "symmetry": "A1g", "relative_intensity": null, "raman_active": true, "kinetic_energy": "Ba 99%"}, {"frequency_cm-1": 81, "symmetry": "Eg", "relative_intensity": null, "raman_active": true, "kinetic_energy": "Ba 99%"}, {"frequency_cm-1": 81, "symmetry": "A2g", "relative_intensity": null, "raman_active": false, "kinetic_energy": "Ba 99%"}, {"frequency_cm-1": 91, "symmetry": "A2u (∥ c)", "relative_intensity": 4, "raman_active": false, "kinetic_energy": "Ba 72%, Ir 23%"}, {"frequency_cm-1": 94, "symmetry": "A2u (∥ c)", "relative_intensity": 1, "raman_active": false, "kinetic_energy": "Ba 95%"}, {"frequency_cm-1": 95, "symmetry": "Eu (⊥ c)", "relative_intensity": 9, "raman_active": false, "kinetic_energy": "Ba 67%, Ir 25%"}, {"frequency_cm-1": 114, "symmetry": "A2g", "relative_intensity": null, "raman_active": false, "kinetic_energy": "Ba 97%"}, {"frequency_cm-1": 115, "symmetry": "Eu (⊥ c)", "relative_intensity": 2, "raman_active": false, "kinetic_energy": "Ir 65%, Ba 19%, O 16%", "motion": "shifts IrO₆ groups"}, {"frequency_cm-1": 115, "symmetry": "Eg", "relative_intensity": null, "raman_active": true, "kinetic_energy": "Ba 99%"}, {"frequency_cm-1": 118, "symmetry": "A1u", "relative_intensity": null, "raman_active": false, "kinetic_energy": "Ba 99%"}, {"frequency_cm-1": 122, "symmetry": "Eu (⊥ c)", "relative_intensity": 8, "raman_active": false, "kinetic_energy": "Ba 82%"}, {"frequency_cm-1": 132, "symmetry": "A1u", "relative_intensity": null, "raman_active": false, "kinetic_energy": "Ir 82%, O 18%", "motion": "shifts IrO₆ groups"}, {"frequency_cm-1": 136, "symmetry": "Eg", "relative_intensity": null, "raman_active": true, "kinetic_energy": "Ba 99%"}, {"frequency_cm-1": 139, "symmetry": "Eu (⊥ c)", "relative_intensity": 22, "raman_active": false, "kinetic_energy": "Ba 72%, Ir 17%"}, {"frequency_cm-1": 166, "symmetry": "A2g", "relative_intensity": null, "raman_active": false, "kinetic_energy": "Ba 96%"}, {"frequency_cm-1": 167, "symmetry": "A2u (∥ c)", "relative_intensity": 21, "raman_active": false, "kinetic_energy": "Ba 63%, Ir 25%"}, {"frequency_cm-1": 181, "symmetry": "A2g", "relative_intensity": null, "raman_active": false, "kinetic_energy": "O 97%", "motion": "turns IrO₆ groups"}, {"frequency_cm-1": 205, "symmetry": "A1g", "relative_intensity": null, "raman_active": true, "kinetic_energy": "O 99%", "motion": "turns IrO₆ groups"}, {"frequency_cm-1": 230, "symmetry": "Eg", "relative_intensity": null, "raman_active": true, "kinetic_energy": "O 98%", "motion": "turns IrO₆ groups"}, {"frequency_cm-1": 259, "symmetry": "Eg", "relative_intensity": null, "raman_active": true, "kinetic_energy": "O 96%", "motion": "turns IrO₆ groups"}, {"frequency_cm-1": 263, "symmetry": "A2u (∥ c)", "relative_intensity": 0, "raman_active": false, "kinetic_energy": "O 99%", "motion": "bends IrO₆ groups"}, {"frequency_cm-1": 286, "symmetry": "Eu (⊥ c)", "relative_intensity": 23, "raman_active": false, "kinetic_energy": "O 85%", "motion": "bends IrO₆ groups"}, {"frequency_cm-1": 287, "symmetry": "A1u", "relative_intensity": null, "raman_active": false, "kinetic_energy": "O 100%", "motion": "bends IrO₆ groups"}, {"frequency_cm-1": 310, "symmetry": "Eu (⊥ c)", "relative_intensity": 4, "raman_active": false, "kinetic_energy": "O 93%", "motion": "bends IrO₆ groups"}, {"frequency_cm-1": 311, "symmetry": "Eg", "relative_intensity": null, "raman_active": true, "kinetic_energy": "O 97%", "motion": "bends IrO₆ groups"}, {"frequency_cm-1": 340, "symmetry": "A2g", "relative_intensity": null, "raman_active": false, "kinetic_energy": "O 95%", "motion": "bends IrO₆ groups"}, {"frequency_cm-1": 349, "symmetry": "Eu (⊥ c)", "relative_intensity": 0, "raman_active": false, "kinetic_energy": "O 98%", "motion": "bends IrO₆ groups"}, {"frequency_cm-1": 352, "symmetry": "Eg", "relative_intensity": null, "raman_active": true, "kinetic_energy": "O 100%", "motion": "bends IrO₆ groups"}, {"frequency_cm-1": 356, "symmetry": "A2u (∥ c)", "relative_intensity": 64, "raman_active": false, "kinetic_energy": "O 82%, Ir 17%", "motion": "bends IrO₆ groups"}, {"frequency_cm-1": 363, "symmetry": "Eu (⊥ c)", "relative_intensity": 2, "raman_active": false, "kinetic_energy": "O 96%", "motion": "stretches Ir–O antisymmetrically"}, {"frequency_cm-1": 385, "symmetry": "A2u (∥ c)", "relative_intensity": 19, "raman_active": false, "kinetic_energy": "O 90%", "motion": "stretches Ir–O antisymmetrically"}, {"frequency_cm-1": 402, "symmetry": "Eu (⊥ c)", "relative_intensity": 100, "raman_active": false, "kinetic_energy": "O 84%, Ir 15%"}, {"frequency_cm-1": 415, "symmetry": "A1u", "relative_intensity": null, "raman_active": false, "kinetic_energy": "O 83%, Ir 17%", "motion": "stretches Ir–O antisymmetrically"}, {"frequency_cm-1": 416, "symmetry": "Eg", "relative_intensity": null, "raman_active": true, "kinetic_energy": "O 100%", "motion": "stretches Ir–O antisymmetrically"}, {"frequency_cm-1": 417, "symmetry": "A1g", "relative_intensity": null, "raman_active": true, "kinetic_energy": "O 100%", "motion": "bends IrO₆ groups"}, {"frequency_cm-1": 443, "symmetry": "Eg", "relative_intensity": null, "raman_active": true, "kinetic_energy": "O 99%", "motion": "stretches Ir–O antisymmetrically"}, {"frequency_cm-1": 450, "symmetry": "A1u", "relative_intensity": null, "raman_active": false, "kinetic_energy": "O 100%", "motion": "bends IrO₆ groups"}, {"frequency_cm-1": 458, "symmetry": "Eu (⊥ c)", "relative_intensity": 11, "raman_active": false, "kinetic_energy": "O 90%", "motion": "stretches Ir–O antisymmetrically"}, {"frequency_cm-1": 487, "symmetry": "A2g", "relative_intensity": null, "raman_active": false, "kinetic_energy": "O 100%", "motion": "stretches Ir–O symmetrically"}, {"frequency_cm-1": 536, "symmetry": "A1g", "relative_intensity": null, "raman_active": true, "kinetic_energy": "O 100%", "motion": "stretches Ir–O symmetrically"}]}, "ground_state": {"method": "r²SCAN", "program": "dft", "energy_above_hull_meV_per_atom": 0, "magnetic_order": "antiferromagnetic"}, "notes_on_the_results": {"notes": ["The Born charges, as means over directions and each element's atoms, are 2.86 for Ba, 2.69 for Ir and −2.36 for O. A line's dipole needn't follow from the mean Born charges, since their principal values run from 1.88 to 4.97 for Ba and from −3.36 to −1.76 for O.", "The remaining notes are on the crystal's structure and ground state.", "A distortion to a lower symmetry strains the crystal by up to 0.7% and shifts atoms by up to 0.04 Å, which is averaged out in the structure that is given.", "The ground state's band edges weren't searched for again with spin–orbit coupling, so its gap with that may be too wide.", "Without a U, the gap in r²SCAN of a compound with moments on an open d shell can be several times too narrow."]}, "run_times": {"this_property": ["r²SCAN finite-difference Γ-point phonons with their ground state (44 atoms, 54 k-points, spin-polarised): 3.4 h on 16 vCPUs (AMD EPYC).", "r²SCAN single point with Berry-phase polarisation, 34 runs (44 atoms, 80 k-points, spin-polarised): 7.0 to 22 min each on 16 vCPUs, summing to 7.1 h.", "HSE06 single point (44 atoms, 12 k-points, spin-polarised): 1.8 min on 16 vCPUs (AMD EPYC).", "HSE06 DFPT permittivity and Born charges with their ground state (44 atoms, 12 k-points, spin-polarised): 84 min on 32 vCPUs (AMD EPYC).", "Together these used 212 vCPU-hours."]}}